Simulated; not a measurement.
{"formula": "Li7TaO6", "space_group": "R3", "property": "dielectric response", "method": {"name": "r²SCAN perturbation theory, at 0 K", "program": "dft", "known_error": "In our tests against measurements, in r²SCAN, electronic permittivities under 5, in transition metals' compounds, were typically 10% off (4 crystals), and static ones under 20 were 4% off (85, mostly measured at room temperature)."}, "notes": ["The indices and the reflectance, at normal incidence, hold well below the gap and above the vibrations, and the polarisability is by Clausius and Mossotti's relation. A single permittivity is a mean over directions, and the single index and the reflectance follow from the mean electronic permittivity. The principal indices are listed lowest first, and the birefringence is their spread.", "Tensors have x along a and y in the plane of a and b, and a Born tensor is that of the atom at its site's listed position, with a row for each direction of the field. An element's sites are numbered in the structure's order.", "The listed frequencies are harmonic, at Γ and transverse, with each degenerate set given once. Stability away from Γ wasn't calculated.", "The static permittivity is for a cell that keeps its shape, so it leaves out any part from a piezoelectric strain.", "The values leave out spin–orbit coupling.", "The remaining notes are on the crystal's structure and ground state.", "In a wide-gap oxide of Ti, V, Nb, Ta, Mo or W, the gap in r²SCAN is typically 0 to 15% below the measured edge of absorption, by our tests."], "values": {"static_permittivity": 12.3, "electronic_permittivity": 3.24, "ionic_permittivity": 9.05, "refractive_index": 1.8, "principal_refractive_indices": [1.786, 1.786, 1.825], "birefringence": 0.039, "reflectance_below_the_gap": 0.081, "electronic_polarisability_Å3_per_formula_unit": 13.1, "static_permittivity_tensor": [[11.3, 0, 0], [0, 11.3, 0], [0, 0, 14.2]], "electronic_permittivity_tensor": [[3.19, 0, 0], [0, 3.19, 0], [0, 0, 3.33]], "born_charges_e": [{"site": "Li1", "mean": 1.04, "tensor": [[1.21, 0.01, 0], [-0.01, 1.21, 0], [0, 0, 0.69]]}, {"site": "Li2", "mean": 1.02, "tensor": [[0.85, -0.22, -0.15], [-0.23, 1.08, 0.04], [-0.03, 0.03, 1.12]]}, {"site": "Li3", "mean": 1.0, "tensor": [[0.83, 0.17, 0.08], [0.21, 1.05, -0.18], [0.06, -0.06, 1.13]]}, {"site": "Ta", "mean": 5.62, "tensor": [[5.5, 0.03, 0], [-0.03, 5.5, 0], [0, 0, 5.85]]}, {"site": "O1", "mean": -2.12, "tensor": [[-2.63, 0.18, 0.89], [0.11, -1.51, 0.04], [0.83, 0.02, -2.23]]}, {"site": "O2", "mean": -2.12, "tensor": [[-1.75, -0.44, -0.41], [-0.38, -2.41, -0.73], [-0.42, -0.71, -2.2]]}], "infrared_active_frequencies_cm-1": [189, 216, 227, 265, 289, 295, 331, 337, 356, 384, 388, 433, 434, 447, 455, 484, 486, 527, 536, 549, 575, 591, 604, 622, 647, 757], "permittivity_that_each_adds": [1.48, 0.43, 0.14, 0.01, 0.75, 1.95, 0.62, 0.17, 0.2, 0.0, 0.47, 0.64, 0.4, 0.03, 0.09, 0.0, 0.12, 0.02, 0.81, 0.23, 0.15, 0.03, 0.14, 0.01, 0.15, 0.01], "other_optical_frequencies_cm-1": [], "highest_polar_longitudinal_frequency_cm-1": 797}, "structure": {"cell": {"a": 5.516, "c": 14.576}, "sites": [["Li", "3a", 0, 0, 0], ["Li", "9b", 0.0061, 0.3893, 0.4619], ["Li", "9b", 0.0161, 0.729, 0.5641], ["Ta", "3a", 0, 0, 0.3476], ["O", "9b", 0.0487, 0.6766, 0.095], ["O", "9b", 0.0556, 0.3538, 0.9322]], "relaxed_in": "r²SCAN", "starting_structure": "a calculated one from the Materials Project"}, "ground_state": {"method": "r²SCAN", "program": "dft", "energy_above_hull_meV_per_atom": 35, "magnetic_order": "none"}, "notes_on_the_results": {"notes": ["Of the 9.05 that the ions add to the mean permittivity, 1.95 comes from the vibration at 295 cm⁻¹ (kinetic energy 78% O and 13% Ta), 1.48 from that at 189 cm⁻¹ (63% O and 35% Li) and 0.81 from that at 536 cm⁻¹ (77% O and 23% Li). The polar vibrations' mean frequency, weighted by what each adds and taken over inverse squares, is 289 cm⁻¹.", "The lowest optical vibration's kinetic energy is 63% O and 35% Li, and the highest one's 95% O."]}, "run_times": {"this_property": ["r²SCAN DFPT Γ-point phonons, permittivity and Born charges with their ground state (14 atoms, 4×4×4 k-mesh, 4×4×4 k-mesh for the field's response in a reduced basis): 3.1 min on 16 vCPUs (AMD EPYC)."]}}